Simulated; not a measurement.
{"formula": "BaCaSn", "space_group": "P6_3mc", "property": "spin–orbit splittings at the band edges", "method": {"name": "r²SCAN with spin–orbit coupling", "program": "dft", "known_error": "In our tests on 11 semiconductors with no atom heavier than tellurium, r²SCAN's split-off energies were typically 5% under the measured ones (in Carrier and Wei, arXiv:cond-mat/0403409), while its gaps are usually too narrow, and its spin splittings have had only one test against measurement (Sakano et al., arXiv:1205.3005)."}, "notes": ["The bands, and so the gap, were made self-consistent with spin–orbit coupling, with no atom moved.", "Coordinates of k are in the reciprocal axes of the conventional cell."], "caution": "The crystal's structure or ground state is in some doubt; see the notes after the results.", "values": {"r²SCAN_gap_without_the_coupling_eV": 0.17, "r²SCAN_gap_with_the_coupling_eV": 0.11, "valence_top_at": "near k = (0.06, 0.06, 0)", "conduction_bottom_at": "M", "valence_spin_splitting_meV": 63, "conduction_spin_splitting_meV": 0, "conduction_spin_splitting_coefficient_α_eV_Å": 0.24}, "structure": {"cell": {"a": 5.523, "c": 8.543}, "sites": [["Ba", "2a", 0, 0, 0], ["Ca", "2b", "1/3", "2/3", 0.2271], ["Sn", "2b", "1/3", "2/3", 0.7838]], "relaxed_in": "r²SCAN", "starting_structure": "a calculated one from the Open Quantum Materials Database"}, "ground_state": {"method": "r²SCAN", "program": "dft", "energy_above_hull_meV_per_atom": 93, "magnetic_order": "none"}, "notes_on_the_results": {"notes": ["Without the coupling, neither edge is a threefold level that lies clear of the other bands, so no split-off energy is given.", "Spins at the valence edge: the band's two branches lie 63 meV apart. The edge lies 0.142 Å⁻¹ from Γ, where time reversal makes them meet, and 88 meV higher than the band there. That is more than the splitting, so the edge has been moved by something else, and no linear coefficient describes it. Close to Γ the band's branches part by 2αk, with α of 0.66 eV Å across [0 0 1] and next to nothing along it, which doesn't count as the edge's.", "Spins at the conduction edge: the band's two branches lie within 1 meV of each other. Near M they part by 2αk, with a linear coefficient α of 0.24 eV Å along [0 1 0] and next to nothing across it. The spins keep mostly to one axis, along [2 1 0]. Their component along it makes up 100% of their squared length, with each direction of k weighted by its splitting squared. The points that are equivalent to it, or nearly, have other axes, and over them all the share is 50%. Rashba's pattern makes up 56% of the spins' squared length, with the same weights.", "The remaining notes are on the crystal's structure and ground state.", "The crystal lies 93 meV per atom above another structure of this formula, one from the Materials Project in space group Pnma.", "In r²SCAN, a gap as narrow as this crystal's is often half the real one, or less."]}, "run_times": {"this_property": ["r²SCAN+SOC single point with band energies (6 atoms, 100 k-points, with a search for the band edges over many further k-points): 10 s on 16 vCPUs (AMD EPYC)."]}}